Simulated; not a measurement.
{"formula": "CaSe", "space_group": "Fm-3m", "property": "relaxed structure and ground state", "method": {"name": "BEEF-vdW", "program": "VASP 6.6.1", "in_general": "The crystal is relaxed with density functional theory in VASP, a plane-wave PAW code, using BEEF-vdW, a nonlocal van der Waals functional that was trained on molecules, solids and surfaces, with spin. DFT starts from a learned potential's guess (PET-MAD or PET-OMat) where that lies near the starting structure, and from the starting structure too where the guess goes far. A few collinear magnetic orders are tried wherever a moment survives, and the relaxation keeps the starting symmetry unless such an order lowers it. All this is at 0 K, for perfectly ordered crystals, without zero-point energy, spin–orbit coupling or a Hubbard U. VASP gives the energies, forces and stresses, and our own optimiser moves the atoms and the cell, with the stress corrected for the finite cutoff."}, "structure": {"cell": {"a": 6.002}, "sites": [["Ca", "4a", 0, 0, 0], ["Se", "4b", 0.5, 0.5, 0.5]], "relaxed_in": "BEEF-vdW", "starting_structure": "a measured one from the Crystallography Open Database", "before_relaxation": {"space_group": "Fm-3m", "cell": {"a": 5.91}, "sites": [["Ca", "4a", 0, 0, 0], ["Se", "4b", 0.5, 0.5, 0.5]]}}, "values": {"volume_Å3_per_atom": 27.03, "density_g_per_cm3": 3.66, "formation_energy_eV_per_atom": -2.079, "band_gap_eV": 2.29, "least_direct_gap_eV": 3.16, "magnetic_order": "none"}, "measured": ["Measured at an unlisted temperature: a = 5.910 Å (Wyckoff, Crystal Structures, volume 1, 1963; COD 9008607). That cell is probably in the old kX units, and so may be 0.2% too short. The relaxed volume is 4.7% larger."], "notes_on_the_results": {"notes": ["Relaxed CaSe: space group Fm-3m, 2 atoms in the primitive cell, 27.03 Å³ per atom, 3.66 g/cm³", "Neighbours: Ca has 6 Se at 3.00 Å [CaSe₆ octahedron]. Se has 6 Ca at 3.00 Å.", "Formation energy: −2.079 eV per atom, from fcc Ca (space group Fm-3m) and trigonal Se (space group P3_121).", "Magnetism: no moments survive from a start with parallel spins.", "Band gap (BEEF-vdW): 2.29 eV, indirect, from Γ to X. The least direct gap is 3.16 eV, at X."]}, "run_times": {"this_calculation": ["The learned potential PET-MAD, first guess at the structure, which DFT may not use (2 atoms): 12 s on 4 vCPUs (Intel Xeon).", "VASP, BEEF-vdW single point, 2 runs (2 atoms): 12 s (7×7×7 k-mesh) and 13 s (5×5×5 k-mesh, spin-polarised, light settings) on 16 vCPUs (AMD EPYC).", "The learned potential PET-OMat, finite-difference Hessian to precondition DFT's relaxation (2 atoms): 11 s on 4 vCPUs (AMD EPYC).", "VASP, BEEF-vdW relaxation (2 atoms, 5×5×5 k-mesh, 3 steps): 37 s on 16 vCPUs (AMD EPYC).", "VASP, BEEF-vdW single point with band energies (2 atoms, 6×6×6 k-mesh, bands at 52 k-points): 19 s on 16 vCPUs (AMD EPYC).", "Together these used 23 vCPU-minutes."]}}